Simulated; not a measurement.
{"formula": "Ru2GaAl", "space_group": "P4/mmm", "property": "orbital make-up of the electronic states", "method": {"name": "r²SCAN, with Löwdin's projections of the states", "program": "our DFT code", "known_error": "In our tests on 61 crystals, our DFT code and VASP agreed within 0.05 eV on a centre and 1 point on a share nine times in ten, but another choice of orbitals often changes a share by 10 to 60% of itself, and typically moves a centre by 0.1 eV, or by 0.3 for an early metal's d and 0.7 for a metal's p."}, "notes": ["Our DFT code projects the states on free atoms' orbitals, made orthogonal by Löwdin's method, and our own script averages over energy, so counts and shares are approximate.", "A shell's centre is the mean energy of the middle 80% of its filled states, over all its element's atoms, and its marks are the means around their 10% and 90% points. Its count includes its share of the bonds, so a formally empty shell has one too.", "Energies are from the Fermi level, and states are counted down to −12 eV, or −17 for Ga 4s, Ga 4p and Al 3p. A shell may have gaps between its marks, so its centre is a mean and needn't be a level. Weight in a distant band can pull a mark far out, and the centre too.", "Densities of states are of both spins, and are converged to about 5%, except beside narrow peaks and in dips. Those at the Fermi level are averaged over about 0.1 eV, so beside a steep edge they take in its tail.", "The rest of the states lies in shells that aren't named, such as most elements' outer s, or in no orbital, as between the atoms. Most metals' empty p shells aren't projected on, so their neighbours' counts and shares take in part of that weight."], "values": {"filled_shells": {"Ru 4d": {"electrons_per_atom": 7.5, "centre_eV": -2.1, "lower_mark_eV": -4.9, "upper_mark_eV": -0.4}, "Ga 4s": {"electrons_per_atom": 0.9, "centre_eV": -7.47, "lower_mark_eV": -9.6, "upper_mark_eV": -4.7}, "Ga 4p": {"electrons_per_atom": 2.0, "centre_eV": -3.92, "lower_mark_eV": -7.7, "upper_mark_eV": -1.1}, "Al 3p": {"electrons_per_atom": 2.0, "centre_eV": -3.76, "lower_mark_eV": -7.3, "upper_mark_eV": -1.0}}, "states_at_the_fermi_level_per_eV_per_atom": 0.8, "mean_states_per_eV_per_atom_in_ranges_from_the_fermi_level": {"−1.5 to 0 eV": 1.16, "−0.3 to 0 eV": 0.88, "0 to 0.3 eV": 0.69, "0 to 1.5 eV": 0.28}, "shares_at_the_fermi_level_percent": {"Ru 4d": 88, "Ga 4p": 4, "Al 3p": 4, "the rest": 3}, "states_at_the_fermi_level_per_eV_per_atom_of_its_element": {"Ru 4d": 1.41, "Ga 4s": 0.01, "Ga 4p": 0.14, "Al 3p": 0.13}}, "structure": {"cell": {"a": 2.992, "c": 5.974}, "sites": [["Ru", "2g", 0, 0, 0.2493], ["Ga", "1c", 0.5, 0.5, 0], ["Al", "1d", 0.5, 0.5, 0.5]], "relaxed_in": "r²SCAN", "starting_structure": "a calculated one from the Alexandria database"}, "ground_state": {"method": "r²SCAN", "program": "our DFT code", "energy_above_hull_meV_per_atom": 1, "magnetic_order": "none"}, "notes_on_the_results": {"notes": ["Within 1.5 eV of the Fermi level the density of states, per eV and atom and averaged over about 0.1 eV, is highest (1.49) at −0.80 eV. It stays above half of that from −2.12 to +0.13 eV, which reaches beyond those 1.5 eV. Within 1.5 eV of the Fermi level it is lowest (0.12) at the upper end of that range."]}, "run_times": {"this_property": ["Our DFT code, r²SCAN single point with density of states (4 atoms, 864 k-points, 5,324-point k-mesh for the density of states): 12 s on 4 vCPUs (AMD EPYC)."]}}